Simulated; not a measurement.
{"formula": "Tl2BiSbTe4", "space_group": "P2/m", "property": "spin–orbit splittings at the band edges", "method": {"name": "r²SCAN with spin–orbit coupling", "program": "dft", "known_error": "In our tests on 11 semiconductors with no atom heavier than tellurium, r²SCAN's split-off energies were typically 5% under the measured ones (in Carrier and Wei, arXiv:cond-mat/0403409), while its gaps are usually too narrow, and its spin splittings have had only one test against measurement (Sakano et al., arXiv:1205.3005)."}, "notes": ["The bands, and so the gap, were made self-consistent with spin–orbit coupling, with no atom moved.", "The remaining notes are on the crystal's structure and ground state.", "Without spin–orbit coupling, the gap in r²SCAN+rVV10 of a compound of Pb, Bi or Po can be far wider than the real one, as it is in PbTe and Bi₂Te₃.", "With spin–orbit coupling a gap in r²SCAN+rVV10 is usually too narrow, so it needn't be nearer the real one than the gap without."], "structure": {"cell": {"a": 7.76, "b": 4.48, "c": 8.24, "beta": 108.25}, "sites": [["Tl", "1a", 0, 0, 0], ["Tl", "1e", 0.5, 0.5, 0], ["Bi", "1f", 0, 0.5, 0.5], ["Sb", "1g", 0.5, 0, 0.5], ["Te", "2m", 0.2461, 0, 0.7246], ["Te", "2n", 0.2642, 0.5, 0.2782]], "relaxed_in": "r²SCAN+rVV10", "starting_structure": "a calculated one from the Materials Project"}, "values": {"r²SCAN_gap_without_the_coupling_eV": 0.37, "r²SCAN_gap_with_the_coupling_eV": 0.0}, "ground_state": {"method": "r²SCAN+rVV10", "program": "dft", "energy_above_hull_meV_per_atom": 2, "magnetic_order": "none"}, "notes_on_the_results": {"notes": ["With the coupling any gap is under 0.05 eV in this functional, so there are no band edges to tell of.", "HSE06 with the coupling keeps a gap, of 0.08 eV."]}, "run_times": {"this_property": ["r²SCAN single point, 2 runs (8 atoms): 5 s (32 k-points) and 12 s (140 k-points) on 4 vCPUs.", "r²SCAN single point with band energies, 3 runs (8 atoms, 96 k-points): from 7 s (bands at 5 k-points) to 22 s (bands at 157 k-points) on 4 vCPUs, summing to 41 s.", "r²SCAN+SOC single point with band energies (8 atoms, 54 k-points, with a search for the band edges over many further k-points): 26 s on 16 vCPUs (Intel Xeon).", "Together these used 11 vCPU-minutes."]}}